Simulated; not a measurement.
{"formula": "Y2S3", "space_group": "C2/m", "property": "spin–orbit splittings at the band edges", "method": {"name": "r²SCAN with spin–orbit coupling", "program": "dft", "known_error": "In our tests on 11 semiconductors with no atom heavier than tellurium, r²SCAN's split-off energies were typically 5% under the measured ones (in Carrier and Wei, arXiv:cond-mat/0403409), while its gaps are usually too narrow, and its spin splittings have had only one test against measurement (Sakano et al., arXiv:1205.3005)."}, "notes": ["The bands, and so the gap, were made self-consistent with spin–orbit coupling, with no atom moved.", "The crystal has an inversion, which with time reversal keeps every level twofold, so no band's spins are split.", "Coordinates of k are in the reciprocal axes of the conventional cell.", "The remaining notes are on the crystal's structure and ground state.", "The gap in r²SCAN+rVV10 is typically 20 to 30% too narrow, by our tests."], "caution": "The crystal's structure or ground state is in some doubt; see the notes after the results.", "structure": {"cell": {"a": 6.833, "b": 11.81, "c": 6.717, "beta": 109.54}, "sites": [["Y", "2a", 0, 0, 0], ["Y", "2d", 0, 0.5, 0.5], ["Y", "4g", 0, 0.3304, 0], ["S", "4i", 0.2659, 0, 0.7594], ["S", "8j", 0.2489, 0.3387, 0.7602]], "relaxed_in": "r²SCAN+rVV10", "starting_structure": "a calculated one from the Alexandria database"}, "values": {"r²SCAN_gap_without_the_coupling_eV": 2.01, "r²SCAN_gap_with_the_coupling_eV": 2.0, "valence_top_at": "Γ", "conduction_bottom_at": "zone-boundary point k = (0, 1, 0)", "valence_split_off_energy_eV": 0.11, "valence_spin_splitting_meV": 0, "valence_spin_splitting_coefficient_α_eV_Å": 0, "conduction_spin_splitting_meV": 0, "conduction_spin_splitting_coefficient_α_eV_Å": 0}, "measured": ["Measured on Y2S3 (monoclinic, P21/m): band gap 2.58 eV."], "ground_state": {"method": "r²SCAN+rVV10", "program": "dft", "energy_above_hull_meV_per_atom": 35, "magnetic_order": "none"}, "notes_on_the_results": {"notes": ["Without the coupling, the valence edge at Γ has three levels within 98 meV. With it, the second pair of levels there lies 72 meV lower than the first, and the third 162 meV lower. That fits one threefold level which the crystal field has split, with a split-off energy of 106 meV, though the levels' orbitals weren't examined.", "Without the coupling, the conduction edge isn't a threefold level that lies clear of the other bands, so it gets no split-off energy.", "The remaining notes are on the crystal's structure and ground state.", "The crystal lies 35 meV per atom above another structure of this formula, one from the Materials Project in space group Pnma.", "Another structure of this formula, a measured one (COD 4030479) in space group P2_1/m, lies 25 meV per atom below the crystal."]}, "run_times": {"this_property": ["r²SCAN single point, 2 runs (10 atoms): 7 s (36 k-points) and 17 s (180 k-points) on 4 vCPUs (Intel Xeon).", "r²SCAN single point with band energies, 2 runs (10 atoms, 36 k-points): 10 s (bands at 10 k-points) and 32 s (bands at 68 k-points) on 4 vCPUs (Intel Xeon).", "r²SCAN+SOC single point with band energies (10 atoms, 36 k-points, with a search for the band edges over many further k-points): 7 s on 16 vCPUs (AMD EPYC).", "Together these used 6.3 vCPU-minutes."]}}